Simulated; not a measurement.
{"formula": "Li2Cr2(HPO4)3(PO4)", "space_group": "P1", "property": "band gap", "method": {"name": "HSE06, without phonons or spin–orbit coupling", "program": "dft", "known_error": "In our tests on 44 magnetic insulators of 3d metals, HSE06 missed the measured gap, mostly an edge of absorption, by 0.7 eV on average, and was usually too wide."}, "notes": ["The least direct gap is taken within one spin.", "HSE06's band edges were sought on its k-mesh, at points where the ground state's bands lie at or near their edges, and where its own levels pointed to a narrower gap. So a place that symmetry doesn't fix is usually taken from those bands, and is only rough.", "HSE06 can hold up moments and open a false gap in a compound that is really a metal, as many with one d electron or a mixed valence are.", "Coordinates of k are in the reciprocal axes of the conventional cell.", "The remaining notes are on the crystal's structure and ground state.", "r²SCAN+U can choose the wrong magnetic order, or give one to a crystal that really has none."], "caution": "The crystal's structure or ground state is in some doubt; see the notes after the results.", "structure": {"cell": {"a": 4.848, "b": 7.335, "c": 7.877, "alpha": 89.78, "beta": 88.76, "gamma": 76.94}, "sites": [["Li", "1a", 0, 0, 0], ["Li", "1a", 0.2293, 0.6852, 0.2568], ["Cr", "1a", 0.1237, 0.8407, 0.6322], ["Cr", "1a", 0.624, 0.3449, 0.1289], ["H", "1a", 0.0277, 0.3737, 0.6231], ["H", "1a", 0.5316, 0.3389, 0.6503], ["H", "1a", 0.5769, 0.869, 0.1468], ["P", "1a", 0.0055, 0.6021, 0.9715], ["P", "1a", 0.2397, 0.0912, 0.2937], ["P", "1a", 0.5064, 0.0942, 0.7904], ["P", "1a", 0.739, 0.5893, 0.4716], ["O", "1a", 0.0859, 0.6502, 0.7898], ["O", "1a", 0.1587, 0.0295, 0.4677], ["O", "1a", 0.2662, 0.9903, 0.81], ["O", "1a", 0.2725, 0.5054, 0.0695], ["O", "1a", 0.3742, 0.9047, 0.1918], ["O", "1a", 0.3789, 0.2812, 0.6921], ["O", "1a", 0.4422, 0.2203, 0.3032], ["O", "1a", 0.4949, 0.7015, 0.5761], ["O", "1a", 0.6022, 0.1457, 0.9638], ["O", "1a", 0.6381, 0.5406, 0.2992], ["O", "1a", 0.7535, 0.9831, 0.6879], ["O", "1a", 0.8136, 0.4631, 0.9596], ["O", "1a", 0.8451, 0.397, 0.5657], ["O", "1a", 0.8796, 0.7802, 0.0709], ["O", "1a", 0.9811, 0.177, 0.1881], ["O", "1a", 0.981, 0.692, 0.4533]], "relaxed_in": "r²SCAN+U (U = 1 eV on Cr)", "starting_structure": "a calculated one from the Alexandria database"}, "values": {"band_gap_eV": 0.13, "gap_type": "indirect", "valence_top_at": "zone-boundary point k = (0.5, 0, 0)", "conduction_bottom_at": "near k = (0.13, 0.25, 0.5)", "least_direct_gap_eV": 0.25, "least_direct_gap_at": "zone-boundary point k = (0.5, 0, 0)", "sizes_of_the_largest_moments_within_atomic_spheres_μB": {"Cr": 2.28}}, "ground_state": {"method": "r²SCAN+U", "program": "dft", "energy_above_hull_meV_per_atom": 31, "band_gap_eV": 0.0, "magnetic_order": "ferromagnetic", "kind_of_order_is_decided_in_this_method": false}, "notes_on_the_results": {"notes": ["Both edges belong to the majority spin.", "The remaining notes are on the crystal's structure and ground state.", "The magnetic order is undecided, since the lowest states are too close to rank with confidence.", "The crystal comes out as a metal with its U, which suits insulators: a U favours moments, and an order of charges or orbitals that would open a gap can be missed."]}, "run_times": {"this_property": ["HSE06 single point with band energies, 3 runs (27 atoms, 64 k-points, spin-polarised): from 2.5 min (bands at 7 k-points) to 3.3 min (bands at 4 k-points) on 32 vCPUs (Intel Xeon), summing to 8.8 min.", "PBEsol+U single point, 2 runs (27 atoms, 12 k-points, spin-polarised): 14 to 16 s each on 4 vCPUs (Intel Xeon).", "PBEsol+U search for the lowest filling of the orbitals (27 atoms, 12 k-points, spin-polarised, light settings): 75 s on 4 vCPUs (Intel Xeon).", "Together these used 4.8 vCPU-hours."]}}